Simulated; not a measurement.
{"formula": "Ti3Au2Zn4", "space_group": "C2/m", "property": "Bader charges", "method": {"name": "r²SCAN, with Bader's analysis of the density", "program": "our DFT code", "known_error": "In our tests on over 100 crystals, our DFT code's and VASP's mean charges of an element differed by 0.01 e in the median, and by about 0.3 e at most, in perchlorates, where our DFT code's match a calculation with all the electrons."}, "notes": ["Sites are numbered by element in the order of the structure's list, and are given only where an element's atoms differ by 0.05 e or more.", "A Bader charge is not an oxidation state: in a salt it's usually smaller, and in an alloy it also counts how the atoms share the space.", "Our own script averages the atoms' charges, and gives any maximum of the density on a bond between two like atoms of a non-metal or metalloid to those atoms.", "Electrons between the atoms, as in an electride, count as an atom's unless the density has a maximum there.", "The values leave out spin–orbit coupling.", "The remaining notes are on the crystal's structure and ground state.", "r²SCAN can give a metal moments that are too large, or that the real one lacks, and can choose the wrong order."], "caution": "The crystal's structure or ground state is in some doubt; see the notes after the results.", "values": {"mean_charges_e": {"Ti": 1.31, "Au": -1.5, "Zn": -0.23}, "charges_of_unlike_sites_e": {"Zn1": -0.16, "Zn2": -0.31}, "mean_basin_volumes_Å3": {"Ti": 11.4, "Au": 23.4, "Zn": 15.1}}, "structure": {"cell": {"a": 9.452, "b": 4.355, "c": 8.082, "beta": 121.95}, "sites": [["Ti", "2a", 0, 0, 0], ["Ti", "4i", 0.3334, 0, 0.3333], ["Au", "4i", 0.3894, 0, 0.7253], ["Zn", "4i", 0.0598, 0, 0.3986], ["Zn", "4i", 0.2819, 0, 0.9567]], "relaxed_in": "r²SCAN", "starting_structure": "a calculated one from the Alexandria database"}, "ground_state": {"method": "r²SCAN", "program": "our DFT code", "energy_above_hull_meV_per_atom": 23, "magnetic_order": "antiferromagnetic", "kind_of_order_is_decided_in_this_method": false}, "notes_on_the_results": {"notes": ["The remaining notes are on the crystal's structure and ground state.", "The magnetic order is undecided, since the lowest states are too close to rank with confidence."]}, "run_times": {"this_property": ["Our DFT code, r²SCAN single point with Bader charges (18 atoms, 324 k-points, spin-polarised): 2.0 min on 16 vCPUs (AMD EPYC)."]}}